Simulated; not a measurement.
{"formula": "Ti4Ir2Pt3", "space_group": "C2/m", "property": "electric field gradients and quadrupole couplings", "method": {"name": "r²SCAN", "program": "dft", "known_error": "These runs use the DFT code's usual PAW data, as the ground state did."}, "notes": ["The gradients are for atoms at rest. Vzz is the tensor's principal value of largest size. A coupling is the size of eQVzz/h, for the isotope's tabulated quadrupole moment Q (Stone, IAEA, INDC(NDS)-0833, 2021). A site's number counts its element's sites in the structure's order.", "Spin–orbit coupling is left out, which can move the gradients at and beside Ir and Pt. In our tests it moved some heavy elements' by next to nothing, and Bi's in Bi₂Se₃ by over half.", "The gradients are those of the magnetic state, whose order, uneven filling of the orbitals or slight distortion can give a site a gradient or an asymmetry that the structure's symmetry forbids. Where it makes a site's atoms differ, the largest is given. An NQR line leaves out the hyperfine field of that order, which would split it.", "The remaining notes are on the crystal's structure and ground state.", "r²SCAN can give a metal moments that are too large, or that the real one lacks, and can choose the wrong order."], "caution": "Some of these results are doubtful; see the notes after them.", "values": {"sites": {"Ti1": {"Vzz_1e21_V_per_m2": 2.24, "asymmetry": 0.59, "isotope": "49Ti", "quadrupole_coupling_size_MHz": 13.4, "highest_NQR_line_MHz": 2.76}, "Ti2": {"Vzz_1e21_V_per_m2": -1.88, "asymmetry": 0.05, "isotope": "49Ti", "quadrupole_coupling_size_MHz": 11.2, "highest_NQR_line_MHz": 2.4}, "Ir": {"Vzz_1e21_V_per_m2": 13.1, "asymmetry": 0.46, "Vzz_axis": "at 48° to its shortest bond (to Ti)", "isotope": "191Ir", "quadrupole_coupling_size_MHz": 259, "highest_NQR_line_MHz": 134}, "Pt1": {"Vzz_1e21_V_per_m2": 7.85, "asymmetry": 0.98}, "Pt2": {"Vzz_1e21_V_per_m2": -9.91, "asymmetry": 0.98}}}, "structure": {"cell": {"a": 8.537, "b": 3.934, "c": 8.35, "beta": 103.66}, "sites": [["Ti", "4i", 0.0207, 0, 0.3357], ["Ti", "4i", 0.3327, 0, 0.1108], ["Ir", "4i", 0.3303, 0, 0.7839], ["Pt", "2a", 0, 0, 0], ["Pt", "4i", 0.3367, 0, 0.4356]], "relaxed_in": "r²SCAN", "starting_structure": "a calculated one from the Alexandria database"}, "ground_state": {"method": "r²SCAN", "program": "dft", "energy_above_hull_meV_per_atom": 72, "magnetic_order": "ferromagnetic", "kind_of_order_is_decided_in_this_method": false}, "notes_on_the_results": {"notes": ["By Löwdin's projections in the DFT code, Ir's d orbitals hold 8.04 electrons, and dxy + dx²−y² − (dxz + dyz)/2 − dz² is −0.05, with z along the axis of Vzz. These counts move charge from anions to cations, so they compare only between sites with like neighbours, and to about 0.03 electron. A positive imbalance makes Vzz more positive, but uneven p orbitals, which aren't counted, often outweigh it.", "The gradient at Pt1 and Pt2 is what is left of large parts that cancel.", "The gradient at Ir is less sure than the known error says.", "At Ti1, Ti2, Pt1 and Pt2, a coarser mesh of k-points may change the gradient by up to a quarter, or by 0.04 × 10²¹ V/m² where it is small.", "We haven't compared a gradient at Pt1 and Pt2 with measurement, so the known error doesn't cover it.", "Where the asymmetry is near 1, Vzz's sign and axis say little.", "The remaining notes are on the crystal's structure and ground state.", "The magnetic order is undecided, since the lowest states are too close to rank with confidence."]}, "run_times": {"this_property": ["r²SCAN single point with electric field gradients (9 atoms, 3,072 k-points, spin-polarised): 2.5 min on 16 vCPUs (Intel Xeon).", "r²SCAN single point with electric field gradients on a coarser k-mesh as a check (9 atoms, 1,440 k-points, spin-polarised): 2.7 min on 16 vCPUs (Intel Xeon).", "r²SCAN single point (9 atoms, 784 k-points, spin-polarised): 49 s on 16 vCPUs (Intel Xeon).", "Together these used 96 vCPU-minutes."]}}